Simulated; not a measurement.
{"formula": "Mg2Si2AsP3", "space_group": "C2", "property": "point defect", "of": {"defect": "C on P's site", "site": ["P", "2b", 0, 0.7171, 0.5]}, "method": {"name": "r²SCAN supercell at one k-point, searched from several starting structures in PBEsol, corrected for its size, and set against HSE06's band edges", "program": "VASP 6.6.1, with our DFT code for the band edges and the permittivity, and pydefect 0.10.1 for the correction", "known_error": "Twenty-four acceptors' levels were 0.26 eV from measured ones on average, and mostly too deep; formation energies were 0.5 eV off for Schottky and Frenkel pairs, nearly all in halides, and a like calculation of neutral oxygen vacancies was 0.8 eV off."}, "notes": ["The remaining notes are on the crystal's structure and ground state.", "The gap in r²SCAN is typically 20 to 30% too narrow, by our tests."], "caution": "Some of these results are doubtful; see the notes after them.", "structure": {"cell": {"a": 11.771, "b": 5.752, "c": 5.788, "beta": 118.86}, "sites": [["Mg", "4c", 0.129, 0, 0.8723], ["Si", "4c", 0.127, 0.512, 0.3821], ["As", "2a", 0, 0.2937, 0], ["P", "2b", 0, 0.7171, 0.5], ["P", "4c", 0.2502, 0.2594, 0.7063]], "relaxed_in": "r²SCAN", "starting_structure": "a calculated one from the Open Quantum Materials Database"}, "values": {"host_band_gap_eV": 1.93, "stable_charges": [0, -1], "transition_levels": [{"charges": "0/-1", "above_valence_band_eV": 0.09, "below_conduction_band_eV": 1.84, "kind": "probably a shallow acceptor"}], "formation_energy_with_fermi_level_at_valence_band_top_eV": {"0": 3.02, "-1": 3.12}, "formation_energy_with_fermi_level_in_mid_gap_eV": 2.15, "growth_for_these_energies": {"favours_the_defect": "most", "chemical_potentials_from_elements_at_0_K_eV": {"C": -0.32, "P": -0.27}, "in_equilibrium_with": ["solid MgSiP₂ from the Materials Project", "solid Mg₃As₂ from the Materials Project", "solid MgAs₄ from the Materials Project", "solid SiC from the Materials Project"]}, "unpaired_electrons": {"0": 1, "-1": 0}}, "ground_state": {"method": "r²SCAN", "program": "our DFT code", "energy_above_hull_meV_per_atom": 3, "magnetic_order": "none"}, "notes_on_the_results": {"notes": ["Charges from +1 to −1 were calculated, in a supercell of 48 atoms whose images lie 10.5 Å apart. There, at one mean-value k-point, away from Γ, VASP relaxed seven defect structures with PBEsol, and then, with r²SCAN, the best at each charge that the defect held. A relaxation stops, often at its first step in the second functional, once it is predicted to gain under 4 meV more in the first or 8 meV in the second, and that gain is counted. One that runs out of steps may have up to 50 meV left. The size correction (after Kumagai and Oba) uses a static permittivity of 10.2 to 10.6 by axis. Of two sites it is on the one that is lowest at a charge of −1, by 0.14 eV in PBEsol. Its other charges were started only there, and on another site its levels may differ.", "Aligned by the mean electrostatic potential, HSE06's valence-band top lies 0.29 eV below r²SCAN's, and its conduction-band bottom 0.07 eV above r²SCAN's, whose gap is 1.58 eV with the supercell's settings. Unless it is said below, a deep level stays put while those edges move, so its depth changes by that edge's shift.", "At a charge of 0 the hole has a wide orbital made of the band's own states, so that hole's energy is counted from the valence-band top, and moves with it from r²SCAN to HSE06.", "At a charge of −1, it has 2 Si at 1.84 Å and 2 Mg at 2.22 Å, where P had 2 Si at 2.25 Å and 2 Mg at 2.54 Å. At a charge of 0, with one unpaired electron and 60% of the atoms' spin on two As and six P, it has 2 Si at 1.83 Å and 2 Mg at 2.22 Å, where P had 2 Si at 2.25 Å and 2 Mg at 2.54 Å.", "These energies put the crystal 3 meV per atom above its competing phases of other formulas, which is within the functional's error, so it is taken as level with them, which narrows the chemical potentials' range or fixes them.", "With the Fermi level at the valence-band top, the formation energy is 3.25 eV at a charge of +1. By these runs that charge is never stable, and in a larger cell the defect may not keep it.", "The level (0/−1) is probably shallow, since nearly all of its depth is the correction for the cell's size. Only the nearest neighbours are listed, so longer bonds may be left out."]}, "run_times": {"this_property": ["Our DFT code, r²SCAN single point (8 atoms, 60 k-points): 11 s on 4 vCPUs (AMD EPYC).", "Our DFT code, HSE06 single point with band energies (8 atoms, 60 k-points, bands at 4 k-points): 62 s on 16 vCPUs (AMD EPYC).", "Our DFT code, r²SCAN single point with band energies (8 atoms, 5×5×5 k-mesh, bands at 4 k-points): 10 s on 4 vCPUs (AMD EPYC).", "Our DFT code, r²SCAN DFPT Γ-point phonons, permittivity and Born charges with their ground state (8 atoms, 96 k-points, further k-points of its own for the field's response): 38 s on 16 vCPUs (AMD EPYC).", "pydefect, finite-size charge corrections, 11 runs: 2 to 3 s each on 4 vCPUs (AMD EPYC), summing to 30 s.", "Its runs, timed or not, include those on the perfect crystal, and any on an element, but not those behind its hull of competing phases."]}}